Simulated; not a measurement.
{"formula": "Co2Sn3S3", "space_group": "R-3", "property": "refractive index and optical absorption", "method": {"name": "r²SCAN by independent particles, moved to HSE06's gap, without excitons, local fields, phonons or spin–orbit coupling", "program": "dft", "known_error": "In our tests on 54 crystals with direct gaps over 1.2 eV, it missed the refractive index measured below the gap by 3% on average, while Abbe numbers were about a quarter too high, and absorption near the edge was often only half the measured."}, "notes": ["The onsets share the error of HSE06's gap. In our tests on eight compounds of Cr, Fe, Co or Ni without moments, HSE06's gap was always wider than the measured one, by 0.5 to 2.3 eV, about as much as it lay above plain r²SCAN's."], "structure": {"cell": {"a": 11.955, "c": 14.602}, "sites": [["Co", "6c", 0, 0, 0.2379], ["Co", "18f", -0.0003, 0.4944, 0.2372], ["Sn", "18f", 0.0106, 0.1714, 0.3399], ["Sn", "18f", 0.0617, 0.6058, 0.6059], ["S", "18f", 0.0114, 0.1744, 0.834], ["S", "18f", 0.0545, 0.6053, 0.1044]], "relaxed_in": "r²SCAN", "starting_structure": "a calculated one from the Alexandria database"}, "values": {"refractive_index_at_long_wavelengths": 3.9, "electronic_permittivity": 15.2, "refractive_index_at_589_nm": 5.1, "refractive_index_at_589_nm_by_polarisation": {"across c": 5.22, "along c": 4.86}, "birefringence_at_long_wavelengths": 0.093, "birefringence_at_589_nm": 0.358, "abbe_number": null, "onset_of_direct_absorption_at_1_per_μm_eV": 1.3, "onset_above_band_gap_eV": 0.32, "onset_of_direct_absorption_at_10_per_μm_eV": 1.8, "direct_absorption_at_589_nm_per_μm": 31, "efficiency_of_an_ideal_solar_cell_0.5_μm_thick_by_direct_absorption_percent": 22.5}, "ground_state": {"method": "r²SCAN", "program": "dft", "energy_above_hull_meV_per_atom": 0, "magnetic_order": "none"}, "notes_on_the_results": {"notes": ["Every transition is moved up by 0.47 eV, which makes the least direct gap 1.23 eV, as in HSE06. The band gap in HSE06 is 0.98 eV, and without phonons nothing is absorbed between the two.", "The transition across r²SCAN's least direct gap, at Γ, is allowed: its Kane energy 2|p|²/m is 1.13 eV, as a mean over polarisations (1.7 across c and 0.00 along c). That is summed over the 2 transitions within about 0.03 eV of the lowest.", "Some polarisation reaches 1 per μm at 1.26 eV, and at 1.36 eV all of them do, a spread of 0.11 eV. By axis, it is first reached at 1.26 eV across c and 1.36 eV along c.", "Up to 8 eV, the mean ε₂, smoothed by 0.1 eV, has a peak of 20 at 2.7 eV.", "Light of 589 nm lies above the direct gap, so the index there is the real part of a complex one, which we haven't tested and which can change fast with the wavelength. The mean index doesn't rise from 656 nm to 486, where it is 5.12 and 4.46, so it has no Abbe number.", "Sunlight (AM1.5G) offers 49.5 mA/cm² above the band gap of 0.98 eV, of which a film 500 nm thick on a mirror, with no reflection at its front, absorbs 36.0 by direct transitions. With only the radiative loss of a perfect absorber with that gap, a film's efficiency would be 22.5%.", "The remaining notes are on the crystal's structure and ground state.", "At its size, the gap in r²SCAN is typically 20 to 40% too narrow, by our tests, and can be under half the real one."]}, "run_times": {"this_property": ["HSE06 single point with band energies (32 atoms, 32 k-points, bands at 3 k-points): 66 s on 32 vCPUs (AMD EPYC).", "HSE06 single point (32 atoms, 32 k-points): 48 s on 32 vCPUs (AMD EPYC).", "r²SCAN single point with independent-particle optics (32 atoms, 54 k-points, 346 bands, k·p interpolation between the k-points): 36 s on 16 vCPUs (AMD EPYC).", "r²SCAN single point with independent-particle optics (32 atoms, 54 k-points, 1 k-point for the optics, 84 empty bands): 51 s on 16 vCPUs (Intel Xeon).", "Together these used 84 vCPU-minutes."]}}